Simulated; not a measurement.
{"formula": "Ce2Pt2Cd", "space_group": "P4/mbm", "property": "a calculation that gave no result", "of": {"calculation": "the Raman spectrum"}, "method": {"name": "the Raman spectrum, for the crystal as relaxed in r²SCAN", "program": "dft"}, "notes": ["The remaining notes are on the crystal's structure and ground state.", "r²SCAN leaves the 4f electron of trivalent Ce at the Fermi level, which can make an insulator a metal. A partly filled 4f shell has several states in r²SCAN, and a calculation can end in one that is up to 0.1 eV per atom above the lowest.", "r²SCAN can give a metal moments that are too large, or that the real one lacks, and can choose the wrong order."], "caution": "The crystal's structure or ground state is in some doubt; see the notes after the results.", "structure": {"cell": {"a": 7.837, "c": 3.839}, "sites": [["Ce", "4g", 0.1709, 0.6709, 0], ["Pt", "4h", 0.3678, 0.8678, 0.5], ["Cd", "2b", 0, 0, 0.5]], "relaxed_in": "r²SCAN", "starting_structure": "a calculated one from the Materials Project"}, "ground_state": {"method": "r²SCAN", "program": "dft", "energy_above_hull_meV_per_atom": 0, "magnetic_order": "antiferromagnetic", "kind_of_order_is_decided_in_this_method": false}, "notes_on_the_results": {"notes": ["It was stopped before it finished.", "The remaining notes are on the crystal's structure and ground state.", "The magnetic order is undecided, since the lowest states are too close to rank with confidence.", "In its magnetic order, a distortion shifts atoms by up to 0.01 Å, which is averaged out in the structure that is given."]}, "run_times": {"this_calculation": ["r²SCAN finite-difference Γ-point phonons with their ground state, unfinished (20 atoms, 200 k-points, spin-polarised): 7.5 h on 16 vCPUs (Intel Xeon)."]}}